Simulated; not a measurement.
{"formula": "Y2Ir4ZnGa3", "space_group": "P-4m2", "property": "orbital make-up of the electronic states", "method": {"name": "r²SCAN, with Löwdin's projections of the states", "program": "our DFT code", "known_error": "In our tests on 61 crystals, our DFT code and VASP agreed within 0.05 eV on a centre and 1 point on a share nine times in ten, but another choice of orbitals often changes a share by 10 to 60% of itself, and typically moves a centre by 0.1 eV, or by 0.3 for an early metal's d and 0.7 for a metal's p."}, "notes": ["Our DFT code projects the states on free atoms' orbitals, made orthogonal by Löwdin's method, and our own script averages over energy, so counts and shares are approximate.", "A shell's centre is the mean energy of the middle 80% of its filled states, over all its element's atoms, and its marks are the means around their 10% and 90% points. Its count includes its share of the bonds, so a formally empty shell has one too.", "In our tests against measurement (in arXiv:1505.05245 and arXiv:2007.11150), r²SCAN put the d states of Zn and Cd 1.6 to 3.2 eV too high.", "Energies are from the Fermi level, and states are counted down to −12 eV, or −17 for Y 4d, Zn 3d, Ga 4s and Ga 4p. A shell may have gaps between its marks, so its centre is a mean and needn't be a level. Weight in a distant band can pull a mark far out, and the centre too.", "Densities of states are of both spins, and are converged to about 5%, except beside narrow peaks and in dips. Those at the Fermi level are averaged over about 0.1 eV, so beside a steep edge they take in its tail.", "The rest of the states lies in shells that aren't named, such as most elements' outer s, or in no orbital, as between the atoms. Most metals' empty p shells aren't projected on, so their neighbours' counts and shares take in part of that weight.", "The d shell of Y is wide enough to take in part of the neighbours' states, so its weight in the filled states and at the Fermi level can be too high.", "These states are calculated without spin–orbit coupling, which would split Ir 5d."], "values": {"filled_shells": {"Y 4d": {"electrons_per_atom": 1.9, "centre_eV": -2.9, "lower_mark_eV": -6.9, "upper_mark_eV": -0.5}, "Ir 5d": {"electrons_per_atom": 8.2, "centre_eV": -2.59, "lower_mark_eV": -4.8, "upper_mark_eV": -1.2}, "Zn 3d": {"electrons_per_atom": 9.9, "centre_eV": -7.29, "lower_mark_eV": -7.5, "upper_mark_eV": -6.7}, "Ga 4s": {"electrons_per_atom": 1.2, "centre_eV": -7.36, "lower_mark_eV": -9.0, "upper_mark_eV": -3.0}, "Ga 4p": {"electrons_per_atom": 2.3, "centre_eV": -3.56, "lower_mark_eV": -6.2, "upper_mark_eV": -0.8}}, "states_at_the_fermi_level_per_eV_per_atom": 0.4, "mean_states_per_eV_per_atom_in_ranges_from_the_fermi_level": {"−1.5 to 0 eV": 0.57, "−0.3 to 0 eV": 0.4, "0 to 0.3 eV": 0.38, "0 to 1.5 eV": 0.48}, "shares_at_the_fermi_level_percent": {"Ir 5d": 35, "Ga 4p": 24, "Y 4d": 24, "Ga 4s": 4, "the rest": 13}, "states_at_the_fermi_level_per_eV_per_atom_of_its_element": {"Y 4d": 0.47, "Ir 5d": 0.35, "Zn 3d": 0.014, "Ga 4s": 0.054, "Ga 4p": 0.32}}, "structure": {"cell": {"a": 4.196, "c": 10.135}, "sites": [["Y", "2g", 0, 0.5, 0.2373], ["Ir", "1a", 0, 0, 0], ["Ir", "1b", 0.5, 0.5, 0], ["Ir", "2g", 0, 0.5, 0.6339], ["Zn", "1c", 0.5, 0.5, 0.5], ["Ga", "1d", 0, 0, 0.5], ["Ga", "2g", 0, 0.5, 0.8724]], "relaxed_in": "r²SCAN", "starting_structure": "a calculated one from the Alexandria database"}, "ground_state": {"method": "r²SCAN", "program": "our DFT code", "energy_above_hull_meV_per_atom": 23, "magnetic_order": "none"}, "notes_on_the_results": {"notes": ["Within 1.5 eV of the Fermi level the density of states, per eV and atom and averaged over about 0.1 eV, is highest (1.06) at the lower end of that range. Within 1.5 eV of the Fermi level it is lowest (0.33) at +1.45 eV."]}, "run_times": {"this_property": ["Our DFT code, r²SCAN single point with density of states (10 atoms, 324 k-points, 1,792-point k-mesh for the density of states): 32 s on 16 vCPUs (AMD EPYC)."]}}